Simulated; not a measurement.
{"formula": "Nb6Sn5", "space_group": "Immm", "property": "Mössbauer parameters", "of": {"nucleus": "119Sn"}, "method": {"name": "r²SCAN", "program": "dft", "known_error": "In our tests its isomer shifts missed 27 measured ones by 0.12 mm/s on average, and its splittings were typically a quarter off, and too large for tin(II)."}, "notes": ["The parameters are for atoms at rest. The splitting has the sign of eQVzz, for the excited nucleus's tabulated quadrupole moment Q of −132 mb (Stone, IAEA, INDC(NDS)-0833, 2021). A site's number counts its element's sites in the structure's order.", "The isomer shift is against CaSnO₃ or SnO₂, from the density at the nucleus by a straight line that is fitted to measured shifts. How well it ranks similar crystals hasn't been tested.", "Spin–orbit coupling is left out, which can move the gradients at and beside Sn. In our tests it moved some heavy elements' by next to nothing, and Bi's in Bi₂Se₃ by over half."], "structure": {"cell": {"a": 5.66, "b": 9.265, "c": 16.882}, "sites": [["Nb", "4e", 0.2404, 0, 0], ["Nb", "4i", 0, 0, 0.3456], ["Nb", "8k", 0.25, 0.25, 0.25], ["Nb", "8l", 0, 0.2709, 0.0841], ["Sn", "4f", 0.2556, 0.5, 0], ["Sn", "4i", 0, 0, 0.1675], ["Sn", "4j", 0.5, 0, 0.2949], ["Sn", "8l", 0, 0.307, 0.396]], "relaxed_in": "r²SCAN", "starting_structure": "a calculated one from the Materials Project"}, "values": {"sites": {"Sn1": {"isomer_shift_mm_per_s": 1.69, "quadrupole_splitting_mm_per_s": -1.03, "Vzz_1e21_V_per_m2": 12.2, "asymmetry": 0.33, "Vzz_axis": "along a (towards a neighbouring Sn)"}, "Sn2": {"isomer_shift_mm_per_s": 1.7, "quadrupole_splitting_mm_per_s": -1.98, "Vzz_1e21_V_per_m2": 22.9, "asymmetry": 0.51, "Vzz_axis": "along a"}, "Sn3": {"isomer_shift_mm_per_s": 1.69, "quadrupole_splitting_mm_per_s": 1.77, "Vzz_1e21_V_per_m2": -19.4, "asymmetry": 0.8, "Vzz_axis": "along b"}, "Sn4": {"isomer_shift_mm_per_s": 1.77, "quadrupole_splitting_mm_per_s": -1.94, "Vzz_1e21_V_per_m2": 22.3, "asymmetry": 0.54, "Vzz_axis": "at 71° to its shortest bond (to Nb)"}}, "mean_isomer_shift_mm_per_s": 1.72}, "ground_state": {"method": "r²SCAN", "program": "dft", "energy_above_hull_meV_per_atom": 0, "magnetic_order": "none"}, "notes_on_the_results": {"notes": ["By Löwdin's projections, Sn2's valence shell holds 1.29 s and 2.76 p electrons, of which the p orbital along the axis of Vzz holds 0.76 electrons, and the two across it 1.00 each on average; Sn3's valence shell holds 1.26 s and 2.92 p electrons, of which the p orbital along the axis of Vzz holds 1.08 electrons, and the two across it 0.92 each on average; Sn4's valence shell holds 1.31 s and 2.77 p electrons, of which the p orbital along the axis of Vzz holds 0.77 electrons, and the two across it 1.00 each on average. These counts move charge from anions to cations, so they compare only between sites with like neighbours, and to about 0.03 electron. They can explain a change of tens of percent in a gradient, but no smaller one. In a few test crystals an s electron was worth about +3.6 mm/s of shift, and a p electron −0.4."]}, "run_times": {"this_property": ["r²SCAN single point with electric field gradients, 2 runs (22 atoms): 14 s (243 k-points) and 23 s (480 k-points) on 16 vCPUs (AMD EPYC).", "r²SCAN single point (22 atoms, 243 k-points): 28 s on 16 vCPUs (AMD EPYC).", "Together these used 17 vCPU-minutes."]}}